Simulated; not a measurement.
{"title": "CF₃• breaking the last Si–O back bond of (*O)SiF₃, from the Si side, on α-cristobalite SiO₂(101) with 4.9 F per nm² (after 2 HF)", "sort": "a radical's attack on the last back bond", "process": "chemical etching, by neutral molecules or atoms in a vacuum, with no ions, light or solvent", "equation": "(*O)SiF₃ + CF₃(g) → *O• + SiF₃(CF₃)(g)", "notation": "A star marks an atom that is bound to the rest of the solid, a dot a dangling bond, and (g) one molecule or atom in the gas.", "surface": "α-cristobalite SiO₂(101) with 4.9 F per nm². The surface had already been through (*O)₃SiF + HF(g) → (*O)₂SiF₂ + *OH. Then came (*O)₂SiF₂ + HF(g) → (*O)SiF₃ + *OH. Each earlier step gave the lowest such product that a search found, whatever its barrier.", "molecules": ["CF₃, trifluoromethyl radical"], "series": [{"series": "A radical breaks one of a surface atom's bonds (the surface: α-cristobalite SiO₂(101) with 4.9 F per nm²; the site: 1; the bond: to *O (a back bond); the atom's end groups: F₃; the atom's bonds to the solid: 1; the atom that the radical attacks: the reacting one; the earlier steps: 2 × HF)", "what_changes": "the etchant", "here": "CF₃"}, {"series": "A radical breaks one of a surface atom's bonds (the etchant: CF₃; the surface: α-cristobalite SiO₂(101) with 4.9 F per nm²; the site: 1; the bond: to *O (a back bond); the atom's end groups: F₃; the atom's bonds to the solid: 1; the earlier steps: 2 × HF)", "what_changes": "the atom that the radical attacks", "here": "the reacting one"}, {"series": "A radical breaks one of a surface atom's bonds (the etchant: CF₃; the atom's end groups: F₃; the atom's bonds to the solid: 1; the atom that the radical attacks: the reacting one; the earlier steps: 2 × HF; the kind of bond: one to the solid)", "what_changes": "the surface and its site", "here": "α-cristobalite SiO₂(101) with 4.9 F per nm²; site 1; (*O)SiF₃; bond to *O (a back bond)"}, {"series": "A radical breaks one of a surface atom's bonds (the etchant: CF₃; the surface: α-cristobalite SiO₂(101) with 4.9 F per nm²; the site: 1; the atom's end groups at first: F; the atom that the radical attacks: the reacting one; the kind of bond: one to the solid; the earlier steps' gas: HF)", "what_changes": "the number of earlier steps on that atom", "here": "2, (*O)SiF₃, bond to *O (a back bond)"}], "method": {"slab": "The slab was cut from the bulk crystal, with two sheets of tetrahedra. Its lowest layers are held at the bulk's places, and their cut bonds are capped with H. Its top was annealed with the learned potential PET-MAD-S 1.6, and r²SCAN+rVV10 then chose among several forms. For this record DFT relaxed all but the 40 held atoms of the slab's 108 (Si₃₂H₁₀O₅₆F₁₀), in a periodic cell of 12.86 by 12.86 Å at 99° (1.63 nm²) that is 25 Å high. The cell's sides and the held atoms' places were set beforehand, with our DFT code, another plane-wave PAW code.", "dft": "Plane-wave PAW DFT in VASP 6.6.1, with a cutoff of 500 eV, the Γ point alone, Gaussian smearing of 0.01 eV and a dipole correction. Each gas is one molecule in a box, at the same cutoff. The PAW datasets are VASP's C_GW_new, F_GW_new, H_GW, O_GW_new and Si, whose projectors are applied in real space on slabs. Structures were converged on r²SCAN+rVV10's own forces, to 0.03 eV/Å unless a doubt says otherwise, by our optimiser, in which a learned potential only chooses the next point. Each energy is then a single point from a fresh start, with its total moment held at a whole number. Where a closed shell on a slab had orbitals that polarise easily, or a narrow gap, a start with opposed moments was tried too, and a triplet if that won, if the gap was narrow or, in r²SCAN+rVV10, if one atom had filled and empty levels close together. A molecule with a small gap was tried at other total moments. Other methods began from r²SCAN+rVV10's moments, and on a slab kept an open shell's total. The lowest state is given, and that search can miss a lower one. The values in HSE06-D3(BJ), rev-vdW-DF2 and RPBE are such single points on r²SCAN+rVV10's structures, and not those methods' own minima or saddles. RPBE has no dispersion term, so can put a state that dispersion binds, as it does a large adsorbed molecule, far too high. Short launches in RPBE start each run, seed its spins, and print the charges of r²SCAN+rVV10's orbitals, which they then hold still. Their energies and forces, of which VASP can warn, aren't used. HSE06's exact exchange is on VASP's coarser grid (PRECFOCK = Fast), which by an estimate puts about 1% of such cases off by 0.02 to 0.05 eV, or over 10% of a small value.", "search": "Paths were searched with the potential PET-MAD (PET-MAD-S 1.6, learned from r²SCAN without spin), with D3(BJ) added. From 1 choice of reacting atoms it relaxed 130 poses with the bonds half made, tried to climb from 23 of them to saddles, and drove the bonds from 10 other starts, and found 25 paths, repeats included. One of the lowest paths was then tried in DFT. Each saddle has a negative curvature in DFT, and was followed down on both sides. A lower path, or another reaction altogether, may exist. Any barrier between the gas and the path's start wasn't searched for in DFT. Beside those counts, a second search from 25 new starts, with another learned potential, offered DFT two further paths. The path that is given came from it. Paths that begin after some other reaction were refused. The lowest product was also sought by a second search, from new starts. In a further try DFT led the etchant to the bond along 5 open lines, which PET-MAD had helped to choose. On a line, one of the etchant's atoms was held near points 0.2 Å apart while the rest relaxed roughly, and was then let go. Saddles were sought freely from the humps of any line that ended as asked. Of 5 starts, none gave the step's new bonds with no other change, and none took the etchant to another atom or bond.", "clusters": "A value “on a cluster” is the slab's in HSE06-D3(BJ), plus the named method's less HSE06-D3(BJ)'s on CH3F6OSi2, which is cut from each structure around the reacting atoms, with H on its 3 cut bonds. A gas is its own cluster. Those runs are PySCF's, all-electron and scalar-relativistic (X2C), with density fitting and no counterpoise correction. The functionals are in x2c-TZVPPall with added diffuse functions, and the VV10 and rVV10 terms are evaluated on densities that were converged without them. Whatever the cluster leaves out, such as most of a molecule's binding by dispersion, stays the hybrid's. As a test of the cut, the change from r²SCAN+rVV10 to HSE06-D3(BJ) in the barrier differs by 0.10 eV between cluster and slab, or 4% of that value. In six steps of deposition, ωB97M-V's values on a cluster lay a mean 0.07 eV (6%) from its values on the whole slab in our DFT code, mostly binding more, and 0.19 eV (25%) for one adsorption.", "zero_point_terms": "They are harmonic, from the vibrations of 10 atoms at and around the reacting bonds, with all the others held. DFT's are from central differences of 0.03 Å, which soften the turning of an X–H, so that a free H₂'s or HF's reads up to about 200i cm⁻¹. "}, "known_errors": ["For five abstractions of H from silanes and germane by H or Br atoms in the gas, whose measured activation energies are 0.03 to 0.22 eV, r²SCAN+rVV10 and HSE06-D3(BJ) gave no barrier, and CCSD(T) on r²SCAN+rVV10's paths was 67% too low, so all missed our mark. The highest step of one atom's removal didn't predict the measured activation energies of eight whole etches of Si and SiO₂, and missed our mark. Three of those, all by halogens or their atoms, had a stage for which no path to a stable product was found, and the other five were off by 0.8 eV on average (about 80%). These checks, and any counts of repeated searches, are from calculations in our DFT code, another code. The quickest 26 of 28 steps that were searched afresh in both codes had the same sort of outcome, though in one a search found only a part of the path. Their r²SCAN+rVV10 barriers and other energies differed by a mean 0.018 eV (under 2%), and by at most 0.05 eV but for two reaction energies (0.13 and 0.28 eV), whose searches probably found different products. The other 2 weren't compared.", "In a random 44 steps with a whole barrier, a harder search from another seed moved that by a mean 0.04 eV (3%), and lowered no highest saddle by over 0.05 eV, but in two it found only a barrier 0.3 or 0.5 eV (5 or 48%) higher. Of eight with a partial or stray path, it lowered one by 1.05 eV (75% of those barriers' mean). Of 11 with no barrier, it gave a saddle in one. ", "Energies are electronic ones, extrapolated to no smearing, with no zero-point, thermal or entropy terms and no spin–orbit coupling. They hold for this slab and coverage, and the slab's size wasn't varied for this case.", "A surface that earlier steps prepared may not be in its lowest form. ", "A radical's barrier depends on the side from which it comes, and even a harder search can miss the best side. "], "doubts": ["Semilocal DFT spreads an unpaired electron too widely, which usually lowers a radical's barriers, and can remove them."], "reacting_bonds": {"mechanism_searched": "The radical binds to the reacting Si atom, and the bond parts. An attack on the bond's other atom is another step.", "site_and_mechanism": "directly", "bonds_to_form": ["Si81–C109"], "bonds_to_break": ["Si81–O85"]}, "outcome": "One saddle was found on the path. The step's largest rise is from the adsorbed complex to the products apart.", "values": [{"quantity": "barrier", "definition": "The energy of the saddle less that of the adsorbed complex. The path itself starts 0.07 eV above the latter, and no barrier between those two was calculated.", "eV": {"r²SCAN+rVV10": 2.54, "HSE06-D3(BJ)": 2.73, "rev-vdW-DF2": 2.17, "RPBE": 2.22, "ωB97M-V on a cluster": 2.66}, "agreement": "The slab's 3 methods with dispersion span 0.56 eV, or 22% of r²SCAN+rVV10's value.", "zero_point_term_to_add_eV": {"r²SCAN+rVV10": -0.06}}, {"quantity": "saddle's energy from the gas", "definition": "The energy of the saddle less that of the reactants apart. It's negative where the saddle lies below the gas's level.", "eV": {"r²SCAN+rVV10": 2.36, "HSE06-D3(BJ)": 2.63, "rev-vdW-DF2": 2.06, "RPBE": 2.37, "ωB97M-V on a cluster": 2.55}, "agreement": "The slab's 3 methods with dispersion agree on the sign, and span 0.57 eV, or 24% of r²SCAN+rVV10's value. RPBE, without dispersion, has the same sign as r²SCAN+rVV10.", "zero_point_term_to_add_eV": {"r²SCAN+rVV10": -0.03}}, {"quantity": "reverse barrier", "definition": "The energy of the saddle less that of the path's end.", "eV": {"r²SCAN+rVV10": 0.15, "HSE06-D3(BJ)": 0.33, "rev-vdW-DF2": 0.07, "RPBE": 0.34, "ωB97M-V on a cluster": 0.32}, "agreement": "The slab's 3 methods with dispersion span 0.26 eV, or 173% of r²SCAN+rVV10's value.", "zero_point_term_to_add_eV": {"r²SCAN+rVV10": -0.02}}, {"quantity": "largest rise", "definition": "Each method's own largest rise from one state to a later one, between the reactants and the products, among the states that it calculated. In r²SCAN+rVV10 it's from the adsorbed complex to the products apart.", "eV": {"r²SCAN+rVV10": 2.82, "HSE06-D3(BJ)": 2.77, "rev-vdW-DF2": 2.46, "RPBE": 2.37, "ωB97M-V on a cluster": 2.72}, "agreement": "The slab's 3 methods with dispersion span 0.36 eV, or 13% of r²SCAN+rVV10's value.", "zero_point_term_to_add_eV": {"r²SCAN+rVV10": -0.05}}, {"quantity": "adsorption energy", "definition": "The energy of the adsorbed complex less that of the reactants apart. It's negative where the gas binds, before it reacts. Only places near the reacting sites were searched.", "eV": {"r²SCAN+rVV10": -0.18, "HSE06-D3(BJ)": -0.1, "rev-vdW-DF2": -0.1, "RPBE": 0.15, "ωB97M-V on a cluster": -0.11}, "agreement": "The slab's 3 methods with dispersion agree on the sign, and span 0.08 eV, or 44% of r²SCAN+rVV10's value. RPBE, without dispersion, has the opposite sign to r²SCAN+rVV10.", "zero_point_term_to_add_eV": {"r²SCAN+rVV10": 0.02}}, {"quantity": "reaction energy", "definition": "The energy of the products apart less that of the reactants apart. It's negative where the step releases energy. The surface after was relaxed from this path's end, and may not be in its lowest form.", "eV": {"r²SCAN+rVV10": 2.65, "HSE06-D3(BJ)": 2.67, "rev-vdW-DF2": 2.35, "RPBE": 1.91, "ωB97M-V on a cluster": 2.61}, "agreement": "The slab's 3 methods with dispersion agree on the sign, and span 0.32 eV, or 12% of r²SCAN+rVV10's value. RPBE, without dispersion, has the same sign as r²SCAN+rVV10.", "zero_point_term_to_add_eV": {"r²SCAN+rVV10": -0.03}}, {"quantity": "reaction energy before anything leaves", "definition": "The energy of the path's end less that of the reactants apart.", "eV": {"r²SCAN+rVV10": 2.21, "HSE06-D3(BJ)": 2.3, "rev-vdW-DF2": 1.99, "RPBE": 2.03, "ωB97M-V on a cluster": 2.23}, "agreement": "The slab's 3 methods with dispersion agree on the sign, and span 0.31 eV, or 14% of r²SCAN+rVV10's value. RPBE, without dispersion, has the same sign as r²SCAN+rVV10.", "zero_point_term_to_add_eV": {"r²SCAN+rVV10": -0.01}}, {"quantity": "desorption energy of what leaves", "definition": "The energy of the products apart less that of the path's end. It includes the surface's relaxation afterwards, and no barrier to it was searched for.", "eV": {"r²SCAN+rVV10": 0.44, "HSE06-D3(BJ)": 0.37, "rev-vdW-DF2": 0.36, "RPBE": -0.13, "ωB97M-V on a cluster": 0.38}, "agreement": "The slab's 3 methods with dispersion agree on the sign, and span 0.08 eV, or 18% of r²SCAN+rVV10's value. RPBE, without dispersion, has the opposite sign to r²SCAN+rVV10.", "zero_point_term_to_add_eV": {"r²SCAN+rVV10": -0.02}}], "rate_constants": {"about": "log₁₀ of rates in s⁻¹ over one saddle at one site, by harmonic transition-state theory. Each takes its method's energies, and r²SCAN+rVV10's quantum vibrations of the atoms that the zero-point terms cover, with those under 50 cm⁻¹ raised to that. The spread is that of the methods with dispersion. It isn't the whole error, since tunnelling, other paths, anharmonic motion and the other atoms' entropy are left out. None is given where a barrier is too low for the theory, or from a molecule that the method binds by under 3kT. They haven't been checked against measurements, and aren't rates of growth or etching.", "tables": [{"of": "From the gas over the saddle. It's for a free site and an ideal gas at 1 Torr, and holds while adsorbed molecules mostly desorb again. None is given where they would mostly fill the site. The products lie above this saddle, so the whole step can be far slower.", "rates": [{"celsius": 25, "log10_per_second": {"r²SCAN+rVV10": -38.6, "HSE06-D3(BJ)": -43.2, "rev-vdW-DF2": -33.6, "RPBE": -38.8, "ωB97M-V on a cluster": -41.8}, "spread_in_decades": 9.6}, {"celsius": 250, "log10_per_second": {"r²SCAN+rVV10": -21.3, "HSE06-D3(BJ)": -23.9, "rev-vdW-DF2": -18.5, "RPBE": -21.5, "ωB97M-V on a cluster": -23.1}, "spread_in_decades": 5.4}, {"celsius": 600, "log10_per_second": {"r²SCAN+rVV10": -11.9, "HSE06-D3(BJ)": -13.5, "rev-vdW-DF2": -10.2, "RPBE": -12.0, "ωB97M-V on a cluster": -13.0}, "spread_in_decades": 3.3}]}, {"of": "From the adsorbed complex over the saddle. The molecule can desorb instead, so this doesn't rank gases by how readily they react. The products lie above this saddle, so the whole step can be far slower.", "rates": [{"celsius": 25, "log10_per_second": {"r²SCAN+rVV10": -30.3, "HSE06-D3(BJ)": null, "rev-vdW-DF2": -24.0, "RPBE": null, "ωB97M-V on a cluster": -32.3}}, {"celsius": 250, "log10_per_second": {"r²SCAN+rVV10": -12.2, "HSE06-D3(BJ)": null, "rev-vdW-DF2": null, "RPBE": null, "ωB97M-V on a cluster": null}}]}, {"of": "Backwards from the path's end over the saddle. The molecule can desorb instead, so this doesn't rank gases by how readily they react.", "rates": [{"celsius": 25, "log10_per_second": {"r²SCAN+rVV10": 9.9, "HSE06-D3(BJ)": 6.8, "rev-vdW-DF2": 11.3, "RPBE": null, "ωB97M-V on a cluster": 7.0}, "spread_in_decades": 4.5}, {"celsius": 250, "log10_per_second": {"r²SCAN+rVV10": 10.8, "HSE06-D3(BJ)": 9.1, "rev-vdW-DF2": 11.6, "RPBE": null, "ωB97M-V on a cluster": 9.2}, "spread_in_decades": 2.5}, {"celsius": 600, "log10_per_second": {"r²SCAN+rVV10": 11.3, "HSE06-D3(BJ)": 10.3, "rev-vdW-DF2": 11.8, "RPBE": null, "ωB97M-V on a cluster": 10.4}, "spread_in_decades": 1.5}]}]}, "notes": ["A separate search over sites and conformers found no product of this equation alone that lies more than 0.05 eV below this path's."], "states": {"about": "All of these are r²SCAN+rVV10's, unless a key names another method. An atom's number is its place in the cell, and a bonded neighbour is any atom within about 1.3 times the sum of the covalent radii, which at a saddle can be a mere contact. Energies count from the surface before the step, with any arriving gas far away. An imaginary wavenumber is from DFT's curvature along a direction that the optimiser's model gave, so its size is roughly a lower limit. An atom's moment is that within its Voronoi cell. A slab's gap and edges are those of the whole thin slab at its k-points, surface states and underside included, so they aren't the material's own. Where a molecule has no bound empty level, its LUMO is a state of its box. The dipole is the whole cell's, and is positive where its positive end is on top. Bader's charges are from VASP's smooth valence density, in basins that critic2 found, and in tests lay up to 0.23 e from those of our DFT code (about 6% of Si's, and 10% of H's). ", "in_order": [{"state": "the surface before the step", "is": "a minimum", "lengths_Å": {"Si81–O85": 1.6}, "bonded_neighbours_Å": {"Si81": "F107 1.56, F101 1.57, F105 1.57, O85 1.60", "O85": "Si81 1.60, Si61 1.62"}, "bader_charges_e": {"Si81": 3.28, "O85": -1.62}, "gap_eV": {"r²SCAN+rVV10": 6.9, "HSE06-D3(BJ)": 8.1}, "band_edges_from_the_vacuum_eV": {"r²SCAN+rVV10": {"highest_filled": -9.17, "lowest_empty": -2.26}, "HSE06-D3(BJ)": {"highest_filled": -10.12, "lowest_empty": -2.02}}, "dipole_e_Å": -0.98, "angles_deg": {"Si81–O85–Si61": 142}}, {"state": "the arriving gas", "is": "a molecule of CF₃", "bonded_neighbours_Å": {"C109": "F110 1.32, F111 1.32, F112 1.32"}, "bader_charges_e": {"C109": 1.97}, "moments_muB": {"molecule": 1.0, "C109": 0.73}, "homo_lumo_gap_eV": {"r²SCAN+rVV10": 3.85, "HSE06-D3(BJ)": 4.78}}, {"state": "the adsorbed complex", "is": "a minimum off the path, the lowest that was found with the gas whole, which may lie at another site", "energy_eV": -0.18, "lengths_Å": {"C109–F97": 2.93, "C109–F107": 2.97}, "bonded_neighbours_Å": {"F97": "Si73 1.58", "F107": "Si81 1.57", "C109": "F110 1.32, F112 1.32, F111 1.33"}, "bader_charges_e": {"F97": -0.84, "F107": -0.83, "C109": 1.97, "sum over the atoms from the gas": 0.01}, "moments_muB": {"cell": 1.0, "C109": 0.72}, "gap_eV": {"r²SCAN+rVV10": 3.78, "HSE06-D3(BJ)": 4.81}, "dipole_e_Å": -1.04}, {"state": "the path's start", "is": "a minimum", "energy_eV": -0.11, "lengths_Å": {"Si81–C109": 3.22, "Si81–O85": 1.6}}, {"state": "the saddle", "is": "a saddle", "energy_eV": 2.36, "lengths_Å": {"Si81–C109": 1.92, "Si81–O85": 2.1}, "angles_deg": {"O85–Si81–C109": 174}, "bonded_neighbours_Å": {"Si81": "F101 1.58, F107 1.59, F105 1.60, C109 1.92, O85 2.10", "O85": "Si61 1.66, Si81 2.10", "C109": "F111 1.35, F112 1.35, F110 1.35, Si81 1.92"}, "bader_charges_e": {"Si81": 3.19, "O85": -1.05, "C109": 1.28}, "moments_muB": {"cell": 1.0, "O85": 0.68, "O57": 0.14}, "gap_eV": {"r²SCAN+rVV10": 0.33, "HSE06-D3(BJ)": 1.4}, "dipole_e_Å": -1.39}, {"state": "the path's end", "is": "a minimum", "energy_eV": 2.21, "lengths_Å": {"Si81–C109": 1.9, "Si81–O85": 2.97}, "bonded_neighbours_Å": {"Si81": "F107 1.56, F101 1.57, F105 1.58, C109 1.90", "O85": "Si61 1.65", "C109": "F110 1.35, F111 1.35, F112 1.35, Si81 1.90"}, "bader_charges_e": {"Si81": 3.17, "O85": -0.91, "C109": 1.27}, "moments_muB": {"cell": 1.0, "O85": 0.83}, "gap_eV": {"r²SCAN+rVV10": 1.52, "HSE06-D3(BJ)": 3.01}, "dipole_e_Å": -1.05}, {"state": "the surface after the step", "is": "a minimum", "bonded_neighbours_Å": {"O85": "Si61 1.65"}, "bader_charges_e": {"O85": -0.89}, "moments_muB": {"cell": 1.0, "O85": 0.85}, "gap_eV": {"r²SCAN+rVV10": 1.67, "HSE06-D3(BJ)": 3.16}, "band_edges_from_the_vacuum_eV": {"r²SCAN+rVV10": {"highest_filled": -9.05, "lowest_empty": -7.38}, "HSE06-D3(BJ)": {"highest_filled": -9.98, "lowest_empty": -6.82}}, "dipole_e_Å": -1.0}, {"state": "the leaving gas", "is": "a molecule of SiCF₆", "lengths_Å": {"Si81–C109": 1.9}, "bonded_neighbours_Å": {"Si81": "F107 1.56, F101 1.56, F105 1.56, C109 1.90", "C109": "F110 1.35, F112 1.35, F111 1.35, Si81 1.90"}, "bader_charges_e": {"Si81": 3.18, "C109": 1.27}, "homo_lumo_gap_eV": {"r²SCAN+rVV10": 8.85, "HSE06-D3(BJ)": 9.6}}]}, "structures": {"about": "Positions in Å of the reacting groups and the atoms that hold them, with the vacuum along +z. The minima and saddles are r²SCAN+rVV10's. The slab is periodic in its plane, so two bonded atoms may be printed a cell apart.", "the path's start": "Si61 7.55 13.96 11.77; Si81 6.77 12.49 14.32; O85 6.65 13.17 12.87; F101 8.20 11.89 14.54; F105 5.69 11.35 14.41; F107 6.48 13.54 15.44; C109 6.95 10.94 17.13; F110 7.24 9.67 16.95; F111 7.89 11.56 17.82; F112 5.76 11.08 17.70", "the saddle": "Si61 7.50 13.93 11.76; Si81 6.78 12.54 14.82; O85 6.50 13.11 12.81; F101 8.23 12.09 14.36; F105 5.59 11.53 14.45; F107 6.49 14.10 14.89; C109 6.89 12.17 16.70; F110 7.16 10.86 16.92; F111 7.87 12.89 17.29; F112 5.74 12.46 17.34", "the path's end": "Si61 7.46 13.92 11.79; Si81 6.85 11.74 15.40; O85 6.42 13.16 12.82; F101 8.23 11.65 14.65; F105 5.72 11.01 14.57; F107 6.46 13.23 15.67; C109 7.01 10.82 17.05; F110 7.29 9.51 16.86; F111 8.00 11.34 17.81; F112 5.87 10.89 17.77"}, "run_times": ["search for the lowest product with the learned potential PET-MAD and D3(BJ), 3 runs (106 to 112 atoms): 260 to 512 s each on 16 vCPUs (AMD EPYC).", "relaxations with the learned potential PET-MAD and D3(BJ) (108 atoms): 595 s on 8 vCPUs (AMD EPYC).", "search for the step's paths with the learned potential PET-MAD and D3(BJ) (112 atoms): 3,933 s on 16 vCPUs (AMD EPYC).", "starts for a second search with the learned potential PET-MAD and D3(BJ) (112 atoms): 473 s on 8 vCPUs (AMD EPYC).", "searches for saddles and their ends with a learned potential, and not DFT (112 atoms): 178 s on one shared H100.", "single points on a second search's paths with the learned potential PET-MAD and D3(BJ) (112 atoms): 199 s on 4 vCPUs (AMD EPYC).", "first guesses at the step's saddles with the learned potential PET-MAD and D3(BJ) (112 atoms): 244 s on 16 vCPUs (Intel Xeon).", "relaxations with a learned potential, and not DFT (104 atoms): 10 s on one shared H100.", "checks of the proposed structures with the learned potential PET-MAD and D3(BJ) (112 atoms): 55 s on 8 vCPUs (AMD EPYC).", "search for open lines to the bond with the learned potential PET-MAD and D3(BJ) (112 atoms): 1,294 s on 16 vCPUs (AMD EPYC).", "single points of a molecule or a capped cluster in HSE06-D3(BJ), ωB97M-V, r²SCAN+rVV10, in a triple-zeta basis, in PySCF, 7 runs (4 to 13 atoms): 46 to 306 s each on 8 vCPUs (AMD EPYC, Intel Xeon)."]}